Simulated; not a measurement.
{"formula": "V2Se9", "space_group": "C2/c", "property": "relaxed structure and formation energy", "method": {"name": "r²SCAN+rVV10", "program": "dft", "known_error": "On crystals of molecules or chains in our tests, it missed measured formation enthalpies by 0.07 eV per atom and volumes by 3% on average. Its competing phases and elements may have used one too. Put on one zero, their energies agreed within 0.13 meV per atom in nine of ten, but about one magnetic run in fifty ended in another state."}, "notes": ["The hull is built from a list of measured and predicted phases of these elements, in the same method. Most of those were relaxed by a learned potential and then loosely by DFT, which in a few left the potential's cell as it was.", "In our tests the cohesive energies of 22 transition metals missed by 0.4 eV per atom on average, and a compound carries its elements' errors in proportion.", "A label such as Se1 counts that element's sites, in the structure's order.", "The formation energy is relative to bcc V and trigonal Se.", "Its gap is called direct or indirect in the zone of the magnetic cell, which is twice as large as the crystal's primitive cell and folds its bands.", "Without a U, the gap in r²SCAN+rVV10 of a compound with moments on an open d shell can be several times too narrow.", "r²SCAN+rVV10 can choose the wrong magnetic order, or give one to a crystal that really has none."], "caution": "Some of these results are doubtful; see the notes after them.", "structure": {"cell": {"a": 10.705, "b": 12.462, "c": 8.146, "beta": 94.73}, "sites": [["V", "8f", 0.1261, 0.2328, 0.4117], ["Se", "4e", 0, 0.0852, 0.25], ["Se", "8f", 0.0599, 0.1512, 0.9609], ["Se", "8f", 0.1011, 0.3109, 0.1093], ["Se", "8f", 0.1658, 0.341, 0.676], ["Se", "8f", 0.2396, 0.4139, 0.4441]], "relaxed_in": "r²SCAN+rVV10", "before_relaxation": {"source": "a calculated one from the Materials Project", "space_group": "C2/c", "cell": {"a": 10.705, "b": 12.958, "c": 8.317, "beta": 97.49}, "sites": [["V", "8f", 0.1322, 0.2319, 0.4158], ["Se", "4e", 0, 0.0903, 0.25], ["Se", "8f", 0.0524, 0.1512, 0.9668], ["Se", "8f", 0.0998, 0.3039, 0.1145], ["Se", "8f", 0.1667, 0.339, 0.6701], ["Se", "8f", 0.2337, 0.4098, 0.4436]]}}, "values": {"formation_energy_eV_per_atom": -0.472, "energy_above_hull_meV_per_atom": 0, "cohesive_energy_eV_per_atom": 3.58, "band_gap_eV": 0.89, "gap_is_direct": false, "least_direct_gap_eV": 0.93, "density_g_per_cm3": 4.98, "volume_Å3_per_atom": 24.61, "magnetic_order": "antiferromagnetic", "kind_of_order_is_decided_in_this_method": true, "net_moment_μB_per_formula_unit": 0.0, "dimensions_of_bonding": 1, "is_polar": false, "nearest_neighbours_Å": {"Se–Se": 2.29, "V–Se": 2.53}, "neighbours": {"V": "8 Se at 2.53 to 2.64 Å and 1 V at 2.94 Å", "Se1": "2 V at 2.58 Å and 2 Se at 2.62 Å", "Se2": "2 Se at 2.35 and 2.62 Å and 1 V at 2.53 Å", "Se3": "1 Se at 2.35 Å and 2 V at 2.61 and 2.64 Å", "Se4": "1 Se at 2.29 Å and 2 V at 2.55 and 2.57 Å", "Se5": "1 Se at 2.29 Å and 2 V at 2.55 and 2.57 Å"}, "lowest_mixture_of_other_formulas": [{"formula": "Se", "share_of_atoms": 0.527}, {"formula": "V5Se8", "space_group": "C2/m", "share_of_atoms": 0.473, "formation_energy_eV_per_atom": -0.987, "structure_is_from": "the Materials Project"}], "energy_above_that_mixture_meV_per_atom": -5}, "notes_on_the_results": {"notes": ["DFT reaches this structure both by itself and after a learned potential has taken the relaxation's first steps. No distortion of lower symmetry was looked for, except any that an order of spins or orbitals brings, so the crystal may be unstable against one.", "Through its 8 Se, V shares faces with 2 V.", "The strongest bonds, judged by their lengths, form chains, and the shortest contact between those is Se–Se at 3.44 Å.", "Another structure of this formula, one built by analogy with a form of Nb₂Se₉, in space group P-1, is level with the crystal, and has nearly the same volume."]}, "run_times": {"relaxation_and_ground_state": ["The learned potential PET-OMat, first guess at the structure, which DFT may not use (22 atoms): 12 s on 4 vCPUs (Intel Xeon).", "r²SCAN+rVV10 single point, 24 runs: from 5 s (22 atoms, 36 k-points, light settings) to 57 s (44 atoms, 54 k-points, spin-polarised, light settings) on 16 vCPUs, summing to 11 min.", "r²SCAN+rVV10 single point (22 atoms, 96 k-points): 48 s on 4 vCPUs (Intel Xeon 6975P-C).", "r²SCAN+rVV10 single point (22 atoms, 96 k-points): 3 s on one H100 GPU.", "r²SCAN+rVV10 relaxation, 6 runs: from 3 s (22 atoms, 96 k-points, 2 steps) to 8 s (44 atoms, 24 k-points, spin-polarised, 10 steps) on one H100 GPU, summing to 36 s.", "r²SCAN+rVV10 relaxation, 12 runs: from 19 s (22 atoms, 75 k-points, 2 steps) to 2.3 min (44 atoms, 24 k-points, spin-polarised, 10 steps) on 16 vCPUs, summing to 14 min.", "r²SCAN+rVV10 single point (22 atoms, 36 k-points, spin-polarised, light settings): 2.6 min on 16 vCPUs (Intel Xeon).", "r²SCAN+rVV10 single point with band energies, 3 runs (44 atoms, 40 k-points, spin-polarised): from 54 s (bands at 20 k-points) to 3.0 min (bands at 76 k-points) on 16 vCPUs (AMD EPYC), summing to 5.9 min.", "Together these used 8.9 vCPU-hours and 39 s of an H100."]}}